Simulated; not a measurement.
{"material": "Li2AgSn", "space_group": "Fm-3m (225)", "method": "Plane-wave PAW DFT in our DFT code, on a perfect, fully ordered crystal, which may really be disordered, or stable only at another pressure or temperature. The main method, r²SCAN, relaxed it at 0 K within its space group, and searched its primitive cell for a lower electronic or magnetic state. Its Fermi surface is in r²SCAN, PBEsol, LAK (the meta-GGA of Lebeda, Aschebrock and Kümmel), HSE06 and r²SCAN with spin–orbit coupling, all from that structure and any moments, with no further search. Spin–orbit coupling is left out unless it's named. The interpolated bands were cut into sheets at a row of energies, for a thermal mean at 295 K, and Chambers's formula was summed over the electrons' semiclassical orbits on them, without magnetic breakdown. Except in any section on phonons, the scattering isn't calculated. Every state is assumed to have either the same mean free path λ or the same relaxation time, whose size then cancels from the weak-field Hall coefficient.", "definitions": "The Hall tensor R is that of E = (R B) × J, and is negative for electrons. Its mean is a third of its trace. The Hall density is 1/|eR|, from that mean, and counts the carriers only for a single round pocket. ρλ is the resistivity times an equal path, and its mean is that of the mean conductivity. The Hall mobility is the size of the mean R over the mean resistivity, so in an anisotropic metal it mixes directions. It's left out where the anisotropy is extreme, or puts it above the mobility for every choice of axes. The ballistic conductance is per area of the named plane. x lies along a, y in the plane of a and b, and z at right angles to both.", "tests": "Our tests, as shares of a Hall tensor's largest component (or of 0.5e-10 m³/C, if that is more), for assumed scattering: in the main method, finer meshes and sheets moved about 4,000 metals' tensors at 0 K by a median 0.3%, about one in 100 by over 10%, and the worst by 56%. Our own sum over the triangles stands in for the orbits where the usual sheets failed, where ρλ differs over tenfold between directions, or where the tensors at 0 and 295 K lie very far apart. In PBEsol, VASP with BoltzTraP2 repeated 131 cells of up to 8 atoms within a median 2.5% for equal paths and 5% for equal times, though a tenth were over about 20% off, and the worst 73%. The finer settings moved the mean transverse magnetoresistance at 100 T nm by a median 0.3% of itself and up to 20%, where it's over 0.001%. HSE06's k-mesh is twice as coarse as the others', and neither it nor the phonons' meshes were tested.", "lab_check": "Our Hall coefficients missed their lab check, which was fixed beforehand for equal paths. In 15 nonmagnetic compounds at room temperature, two of them silicides and none an aluminide, the main method's differed from the measured ones by a median 59%, with one sign wrong, and 5 of 14 elements' signs were wrong too. For equal times the compounds' differed by 57%, with no sign wrong. With the phonons' own scattering they differed by 39%, with no sign wrong, in the 14 that gave a value. Most of the measurements are of films or were read off figures, and three doubtful ones were left out. Other studies of three of our worst misses, which we looked for only afterwards, differ from those used by up to tenfold and lie nearer to ours, so these figures may overstate our errors up to twofold.", "doubts": ["Some of these results are doubtful; see the notes after them."], "with_the_phonons'_scattering": {"method": "The linearised Boltzmann equation was solved at 295 K, at each functional's own 0 K lattice and without spin–orbit coupling, with harmonic phonons and their couplings from density-functional perturbation theory. It leaves out thermal expansion, anharmonicity, defects and all other scattering. The mean free path is ρλ over the resistivity, averaged over three axes.", "no_result": {"r²SCAN": "Its harmonic phonons have imaginary modes, of up to 1.8i meV, beside which the scattering has no converged value.", "PBEsol": "Its harmonic phonons have imaginary modes, of up to 1.3i meV, beside which the scattering has no converged value.", "RPBE": "Its harmonic phonons have imaginary modes, of up to 1.3i meV, beside which the scattering has no converged value."}}, "Hall_coefficient_at_295_K_for_assumed_scattering_1e-10_m3_C": {"r²SCAN": {"equal_mean_free_paths": 0.691, "equal_relaxation_times": 0.401}, "PBEsol": {"equal_mean_free_paths": 0.54, "equal_relaxation_times": 0.207}, "LAK": {"equal_mean_free_paths": 0.963, "equal_relaxation_times": 0.865}, "HSE06": {"equal_mean_free_paths": 0.838, "equal_relaxation_times": 0.702}, "r²SCAN with spin–orbit coupling": {"equal_mean_free_paths": 0.732, "equal_relaxation_times": 0.326}}, "its_mean_for_equal_paths": {"sign": "All 5 methods with a value have it positive, though they share that assumption.", "range_across_methods_1e-10_m3_C": 0.423, "as_percent_of_their_mean_size": 56.0}, "from_that_mean": {"r²SCAN": {"sign": "as of holes", "Hall_density_1e22_per_cm3": 9.03, "Hall_density_per_atom": 1.54, "Hall_mobility_for_each_nm_of_path_cm2_V_s": 0.659}, "PBEsol": {"sign": "as of holes", "Hall_density_1e22_per_cm3": 11.5, "Hall_density_per_atom": 1.97, "Hall_mobility_for_each_nm_of_path_cm2_V_s": 0.528}, "LAK": {"sign": "as of holes", "Hall_density_1e22_per_cm3": 6.48, "Hall_density_per_atom": 1.1, "Hall_mobility_for_each_nm_of_path_cm2_V_s": 0.882}, "HSE06": {"sign": "as of holes", "Hall_density_1e22_per_cm3": 7.45, "Hall_density_per_atom": 1.27, "Hall_mobility_for_each_nm_of_path_cm2_V_s": 0.779}, "r²SCAN with spin–orbit coupling": {"sign": "as of holes", "Hall_density_1e22_per_cm3": 8.53, "Hall_density_per_atom": 1.45, "Hall_mobility_for_each_nm_of_path_cm2_V_s": 0.687}}, "by_band_in_r²SCAN_for_equal_paths": {"about": "The bands near the Fermi level, upwards in energy, but for those with next to no part. Two that a screw axis sticks together on a face of the zone count as one.", "bands": [{"percent_of_the_conductivity": 2.3, "part_of_the_mean_Hall_coefficient_1e-10_m3_C": 0.24}, {"percent_of_the_conductivity": 36.5, "part_of_the_mean_Hall_coefficient_1e-10_m3_C": 1.31}, {"percent_of_the_conductivity": 49.6, "part_of_the_mean_Hall_coefficient_1e-10_m3_C": 0.064}, {"percent_of_the_conductivity": 11.5, "part_of_the_mean_Hall_coefficient_1e-10_m3_C": -0.925}]}, "magnetoresistance": {"about": "The rise of the resistivity in a field, in % and to no finer than 0.001, for equal paths. It depends only on the field times the path. A mean is over fields and currents along x, y and z. These values have no lab check.", "transverse_mean": {"r²SCAN": {"100 T nm": 0.62, "1000 T nm": 29.0}, "PBEsol": {"100 T nm": 0.59, "1000 T nm": 28.0}, "LAK": {"100 T nm": 0.64, "1000 T nm": 28.0}, "HSE06": {"100 T nm": 0.62, "1000 T nm": 28.0}, "r²SCAN with spin–orbit coupling": {"100 T nm": 0.56, "1000 T nm": 28.0}}, "longitudinal_mean": {"r²SCAN": {"100 T nm": 0.3, "1000 T nm": 13.0}, "PBEsol": {"100 T nm": 0.29, "1000 T nm": 12.0}, "LAK": {"100 T nm": 0.31, "1000 T nm": 13.0}, "HSE06": {"100 T nm": 0.31, "1000 T nm": 13.0}, "r²SCAN with spin–orbit coupling": {"100 T nm": 0.26, "1000 T nm": 12.0}}}, "Fermi_surface": {"r²SCAN": {"rho_lambda_1e-16_ohm_m2": 10.5, "mean_speed_1e5_m_s": 11.0, "ballistic_conductance_1e15_S_m2": {"(001)": 0.687, "(110)": 0.721, "(111)": 0.733}}, "PBEsol": {"rho_lambda_1e-16_ohm_m2": 10.2, "mean_speed_1e5_m_s": 10.7, "ballistic_conductance_1e15_S_m2": {"(001)": 0.703, "(110)": 0.739, "(111)": 0.751}}, "LAK": {"rho_lambda_1e-16_ohm_m2": 10.9, "mean_speed_1e5_m_s": 10.9, "ballistic_conductance_1e15_S_m2": {"(001)": 0.661, "(110)": 0.691, "(111)": 0.703}}, "HSE06": {"rho_lambda_1e-16_ohm_m2": 10.8, "mean_speed_1e5_m_s": 11.9, "ballistic_conductance_1e15_S_m2": {"(001)": 0.671, "(110)": 0.703, "(111)": 0.713}}, "r²SCAN with spin–orbit coupling": {"rho_lambda_1e-16_ohm_m2": 10.7, "mean_speed_1e5_m_s": 10.8, "ballistic_conductance_1e15_S_m2": {"(001)": 0.676, "(110)": 0.71, "(111)": 0.722}}}, "at_0_K": {"Hall_coefficient_1e-10_m3_C": {"r²SCAN": {"equal_mean_free_paths": 0.69, "equal_relaxation_times": 0.401}}, "largest_change_of_a_component_with_finer_meshes_and_sheets_in_r²SCAN": {"equal_mean_free_paths": {"1e-10_m3_C": 0.001, "percent_of_the_largest_component": 0.1}, "equal_relaxation_times": {"1e-10_m3_C": 0.001, "percent_of_the_largest_component": 0.3}}}, "copper_calculated_likewise": {"Hall_coefficient_at_295_K_1e-10_m3_C": {"with_the_phonons'_scattering": {"r²SCAN": -0.399, "PBEsol": -0.389, "RPBE": -0.477}, "equal_mean_free_paths": {"r²SCAN": -0.357, "PBEsol": -0.358, "LAK": -0.35, "HSE06": -0.375}, "equal_relaxation_times": {"r²SCAN": -0.452, "PBEsol": -0.453, "LAK": -0.444, "HSE06": -0.472}}, "transverse_magnetoresistance_at_100_T_nm_percent": {"r²SCAN": 0.027, "PBEsol": 0.027, "LAK": 0.027, "HSE06": 0.028}}, "structure_in_r²SCAN": {"conventional_cell": {"lengths_A": [6.4824, 6.4824, 6.4824], "angles_deg": [90.0, 90.0, 90.0]}, "primitive_vectors_A": [[0.0, 3.2412, 3.2412], [3.2412, 0.0, 3.2412], [3.2412, 3.2412, 0.0]], "fractional_sites": [["Li", 0.25, 0.25, 0.25], ["Li", 0.75, 0.75, 0.75], ["Ag", 0.0, 0.0, 0.0], ["Sn", 0.5, 0.5, 0.5]]}, "notes_on_the_results": {"doubts": ["Its lattice has imaginary harmonic phonons at 295 K in r²SCAN, PBEsol and RPBE, of up to 1.8i meV. Whether the real crystal keeps this structure wasn't calculated. In r²SCAN, PBEsol and RPBE the program warned that its phonons hadn't converged with their meshes."]}, "run_times": ["r²SCAN relaxation of the crystal, with a search for lower electronic states, in our DFT code (4 atoms): 20 s on 32 vCPUs (Intel Xeon).", "r²SCAN Fermi sheets at 295 K, with their orbits in a magnetic field, in our DFT code (4 atoms): 89 s on 16 vCPUs (AMD EPYC).", "r²SCAN Fermi sheets at 0 K, with their orbits in a magnetic field, in our DFT code, 2 runs (4 atoms): 19 to 34 s each on 16 vCPUs (AMD EPYC 9755, Intel Xeon).", "PBEsol Fermi sheets at 295 K, with their orbits in a magnetic field, in our DFT code (4 atoms): 89 s on 16 vCPUs (Intel Xeon).", "LAK Fermi sheets at 295 K, with their orbits in a magnetic field, in our DFT code (4 atoms): 59 s on 16 vCPUs (AMD EPYC).", "HSE06 Fermi sheets at 295 K, with their orbits in a magnetic field, in our DFT code (4 atoms): 110 s on 16 vCPUs (Intel Xeon).", "r²SCAN with spin–orbit coupling Fermi sheets at 295 K, with their orbits in a magnetic field, in our DFT code (4 atoms): 93 s on 16 vCPUs (Intel Xeon).", "r²SCAN phonons and their Hall coefficient, in our DFT code (4 atoms): 345 s on 32 vCPUs (AMD EPYC).", "PBEsol relaxation of the crystal, with a search for lower electronic states, in our DFT code (4 atoms): 68 s on 32 vCPUs (Intel Xeon).", "PBEsol phonons and their Hall coefficient, in our DFT code (4 atoms): 283 s on 32 vCPUs (AMD EPYC).", "RPBE relaxation of the crystal, with a search for lower electronic states, in our DFT code (4 atoms): 35 s on 32 vCPUs (Intel Xeon).", "RPBE phonons and their Hall coefficient, in our DFT code (4 atoms): 362 s on 32 vCPUs (Intel Xeon)."]}